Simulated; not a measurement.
{"formula": "KFePt3O8", "space_group": "Cm", "property": "refractive index and optical absorption", "method": {"name": "r²SCAN by independent particles, moved to HSE06's gap, without excitons, local fields, phonons or spin–orbit coupling", "program": "dft", "known_error": "We have no test on magnets, and in our tests on 54 other crystals with direct gaps over 1.2 eV, it missed the refractive index measured below the gap by 3% on average."}, "notes": ["The onsets share the error of HSE06's gap. In our tests on 44 magnetic insulators of 3d metals, HSE06 missed the measured gap, mostly an edge of absorption, by 0.7 eV on average, and was usually too wide.", "The remaining notes are on the crystal's structure and ground state.", "r²SCAN can choose the wrong magnetic order, or give one to a crystal that really has none."], "caution": "Some of these results are doubtful; see the notes after them.", "values": {"refractive_index_at_long_wavelengths": 2.47, "electronic_permittivity": 6.1, "refractive_index_at_589_nm": 2.62, "refractive_index_at_589_nm_by_polarisation": {"at 5° from c": 2.5, "nearly perpendicular to the bc plane": 2.62, "along b": 2.73}, "birefringence_at_long_wavelengths": 0.206, "birefringence_at_589_nm": 0.229, "abbe_number": 11, "onset_of_direct_absorption_at_1_per_μm_eV": 2.9, "onset_above_band_gap_eV": 0.03, "onset_of_direct_absorption_at_10_per_μm_eV": 3.18, "direct_absorption_at_589_nm_per_μm": 0, "efficiency_of_an_ideal_solar_cell_0.5_μm_thick_by_direct_absorption_percent": 5.6}, "structure": {"cell": {"a": 13.96, "b": 3.115, "c": 9.652, "beta": 131.58}, "sites": [["K", "2a", 0, 0, 0], ["Fe", "2a", 0.3343, 0, 0.184], ["Pt", "2a", 0.1342, 0, 0.4623], ["Pt", "2a", 0.6581, 0, 0.8142], ["Pt", "2a", 0.8513, 0, 0.5297], ["O", "2a", 0.0402, 0, 0.7406], ["O", "2a", 0.2815, 0, 0.919], ["O", "2a", 0.3498, 0, 0.3992], ["O", "2a", 0.3347, 0, 0.6513], ["O", "2a", 0.6565, 0, 0.3481], ["O", "2a", 0.6092, 0, 0.565], ["O", "2a", 0.7057, 0, 0.0596], ["O", "2a", 0.9475, 0, 0.2572]], "relaxed_in": "r²SCAN", "starting_structure": "a guess, made by putting other elements into another crystal's structure, and relaxing or resizing it with learned potentials"}, "ground_state": {"method": "r²SCAN", "program": "dft", "energy_above_hull_meV_per_atom": 0, "magnetic_order": "antiferromagnetic"}, "notes_on_the_results": {"notes": ["Every transition is moved up by 1.55 eV, which makes the least direct gap 2.89 eV, as in HSE06. That is also its band gap, to within 0.02 eV.", "The transition across r²SCAN's least direct gap is weak: its Kane energy 2|p|²/m is 0.02 eV, as a mean over polarisations. No transition at that point up to 3.0 eV higher has a mean Kane energy of 1 eV.", "The polarisations' onsets lie close together: their spread, from where one reaches 1 per μm to where all do, is 0.07 eV.", "Up to 10 eV, the mean ε₂, smoothed by 0.1 eV, has a peak of 8.2 at 6.6 eV.", "Sunlight (AM1.5G) offers 2.6 mA/cm² above the band gap of 2.87 eV, of which a film 500 nm thick on a mirror, with no reflection at its front, absorbs 2.4. With only the radiative loss of a perfect absorber with that gap, a film's efficiency would be 5.6%. That is as uncertain as the absorption near the edge.", "The shift exceeds the gap that it corrects, so the strength of the absorption near the edge is uncertain. Where that absorption is strong, the index is uncertain too, even at long wavelengths. In a magnet one shift for all transitions is crude, and those within an ion's own shell, which colour many such crystals, are missing. If p, d or f levels of Pt form a band edge, spin–orbit coupling mixes them, which can brighten a weak or forbidden transition, though not one that parity forbids.", "The remaining notes are on the crystal's structure and ground state.", "The crystal's relaxation moved far from the starting structure.", "Without a U, the gap in r²SCAN of a compound with moments on an open d shell can be several times too narrow."]}, "run_times": {"this_property": ["HSE06 single point with band energies (26 atoms, 36 k-points, bands at 9 k-points, spin-polarised): 78 s on 16 vCPUs (AMD EPYC).", "r²SCAN single point with independent-particle optics (26 atoms, 140 k-points, 70-point k-mesh for the optics, 238 bands, k·p interpolation between the k-points, spin-polarised): 1.9 min on 16 vCPUs (AMD EPYC).", "r²SCAN single point with independent-particle optics (26 atoms, 140 k-points, 1 k-point for the optics, 73 empty bands, spin-polarised): 82 s on 16 vCPUs (AMD EPYC).", "Together these used 74 vCPU-minutes."]}}